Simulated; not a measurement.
{"formula": "C14H32CaN10O16", "space_group": "P-1", "property": "electric field gradients and quadrupole couplings", "method": {"name": "r²SCAN+rVV10", "program": "dft", "known_error": "In our tests on 74 crystals, 83 quadrupole couplings of various elements lay typically 10% from the measured ones, and within 25% four times in five, though small ones can be far off."}, "notes": ["The gradients are for atoms at rest. Vzz is the tensor's principal value of largest size. A coupling is the size of eQVzz/h, for the isotope's tabulated quadrupole moment Q (Stone, IAEA, INDC(NDS)-0833, 2021). A site's number counts its element's sites in the structure's order.", "Our tests had no ²H, and no ¹⁴N in a molecule. Where water or a CH₃, NH₃ or NH₄ group turns, a measured coupling is an average, and can be far smaller."], "caution": "Some of these results are doubtful; see the notes after them.", "values": {"sites": {"Ca": {"Vzz_1e21_V_per_m2": 0.68, "asymmetry": 0.81, "isotope": "43Ca", "quadrupole_coupling_size_MHz": 0.675, "highest_NQR_line_MHz": 0.134}, "C1": {"Vzz_1e21_V_per_m2": 4.05, "asymmetry": 0.13}, "C2": {"Vzz_1e21_V_per_m2": 3.27, "asymmetry": 0.26}, "C3": {"Vzz_1e21_V_per_m2": 4.09, "asymmetry": 0.34}, "C4": {"Vzz_1e21_V_per_m2": 3.16, "asymmetry": 0.82}, "C5": {"Vzz_1e21_V_per_m2": 3.42, "asymmetry": 0.42}, "C6": {"Vzz_1e21_V_per_m2": 0.57, "asymmetry": 0.18}, "C7": {"Vzz_1e21_V_per_m2": -2.06, "asymmetry": 0.97}, "O1": {"Vzz_1e21_V_per_m2": -11.4, "asymmetry": 0.87, "isotope": "17O", "quadrupole_coupling_size_MHz": 7.09, "highest_NQR_line_MHz": 1.92}, "O2": {"Vzz_1e21_V_per_m2": -14.0, "asymmetry": 0.75, "isotope": "17O", "quadrupole_coupling_size_MHz": 8.67, "highest_NQR_line_MHz": 2.39}, "O3": {"Vzz_1e21_V_per_m2": -13.0, "asymmetry": 0.54, "isotope": "17O", "quadrupole_coupling_size_MHz": 8.03, "highest_NQR_line_MHz": 2.29}, "O4": {"Vzz_1e21_V_per_m2": -13.9, "asymmetry": 0.43, "isotope": "17O", "quadrupole_coupling_size_MHz": 8.59, "highest_NQR_line_MHz": 2.49}, "O5": {"Vzz_1e21_V_per_m2": -11.6, "asymmetry": 0.84, "isotope": "17O", "quadrupole_coupling_size_MHz": 7.21, "highest_NQR_line_MHz": 1.96}, "O6": {"Vzz_1e21_V_per_m2": -21.0, "asymmetry": 0.66, "isotope": "17O", "quadrupole_coupling_size_MHz": 13.0, "highest_NQR_line_MHz": 3.64}, "O7": {"Vzz_1e21_V_per_m2": -13.8, "asymmetry": 0.8, "isotope": "17O", "quadrupole_coupling_size_MHz": 8.55, "highest_NQR_line_MHz": 2.34}, "O8": {"Vzz_1e21_V_per_m2": -12.5, "asymmetry": 0.64, "isotope": "17O", "quadrupole_coupling_size_MHz": 7.73, "highest_NQR_line_MHz": 2.17}, "N1": {"Vzz_1e21_V_per_m2": -4.67, "asymmetry": 0.62, "Vzz_axis": "at 88° to the line to its nearest atom, an H", "isotope": "14N", "quadrupole_coupling_size_MHz": 2.31, "highest_NQR_line_MHz": 2.09}, "N2": {"Vzz_1e21_V_per_m2": -7.68, "asymmetry": 0.13, "Vzz_axis": "at 90° to its shortest bond (to C)", "isotope": "14N", "quadrupole_coupling_size_MHz": 3.8, "highest_NQR_line_MHz": 2.97}, "N3": {"Vzz_1e21_V_per_m2": -6.46, "asymmetry": 0.9, "Vzz_axis": "at 61° to its shortest bond (to C)", "isotope": "14N", "quadrupole_coupling_size_MHz": 3.19, "highest_NQR_line_MHz": 3.11}, "N4": {"Vzz_1e21_V_per_m2": -7.07, "asymmetry": 0.48, "Vzz_axis": "at 88° to the line to its nearest atom, an H", "isotope": "14N", "quadrupole_coupling_size_MHz": 3.49, "highest_NQR_line_MHz": 3.04}, "N5": {"Vzz_1e21_V_per_m2": -13.1, "asymmetry": 0.27, "Vzz_axis": "at 69° to its shortest bond (to O)", "isotope": "14N", "quadrupole_coupling_size_MHz": 6.45, "highest_NQR_line_MHz": 5.27}, "H1": {"Vzz_1e21_V_per_m2": 3.14, "asymmetry": 0.11, "isotope": "2H", "quadrupole_coupling_size_MHz": 0.217, "highest_NQR_line_MHz": 0.169}, "H2": {"Vzz_1e21_V_per_m2": 2.8, "asymmetry": 0.07, "isotope": "2H", "quadrupole_coupling_size_MHz": 0.194, "highest_NQR_line_MHz": 0.149}, "H3": {"Vzz_1e21_V_per_m2": 3.29, "asymmetry": 0.13, "isotope": "2H", "quadrupole_coupling_size_MHz": 0.227, "highest_NQR_line_MHz": 0.178}, "H4": {"Vzz_1e21_V_per_m2": 2.73, "asymmetry": 0.07, "isotope": "2H", "quadrupole_coupling_size_MHz": 0.189, "highest_NQR_line_MHz": 0.145}, "H5": {"Vzz_1e21_V_per_m2": 3.25, "asymmetry": 0.12, "isotope": "2H", "quadrupole_coupling_size_MHz": 0.225, "highest_NQR_line_MHz": 0.175}, "H6": {"Vzz_1e21_V_per_m2": 2.75, "asymmetry": 0.07, "isotope": "2H", "quadrupole_coupling_size_MHz": 0.19, "highest_NQR_line_MHz": 0.146}, "H7": {"Vzz_1e21_V_per_m2": 2.83, "asymmetry": 0.14, "isotope": "2H", "quadrupole_coupling_size_MHz": 0.196, "highest_NQR_line_MHz": 0.154}, "H8": {"Vzz_1e21_V_per_m2": 3.7, "asymmetry": 0.12, "isotope": "2H", "quadrupole_coupling_size_MHz": 0.256, "highest_NQR_line_MHz": 0.2}, "H9": {"Vzz_1e21_V_per_m2": 3.77, "asymmetry": 0.12, "isotope": "2H", "quadrupole_coupling_size_MHz": 0.261, "highest_NQR_line_MHz": 0.203}, "H10": {"Vzz_1e21_V_per_m2": 2.68, "asymmetry": 0.13, "isotope": "2H", "quadrupole_coupling_size_MHz": 0.185, "highest_NQR_line_MHz": 0.145}, "H11": {"Vzz_1e21_V_per_m2": 3.86, "asymmetry": 0.12, "isotope": "2H", "quadrupole_coupling_size_MHz": 0.266, "highest_NQR_line_MHz": 0.208}, "H12": {"Vzz_1e21_V_per_m2": 2.89, "asymmetry": 0.22, "isotope": "2H", "quadrupole_coupling_size_MHz": 0.2, "highest_NQR_line_MHz": 0.161}, "H13": {"Vzz_1e21_V_per_m2": 3.35, "asymmetry": 0.14, "isotope": "2H", "quadrupole_coupling_size_MHz": 0.231, "highest_NQR_line_MHz": 0.181}, "H14": {"Vzz_1e21_V_per_m2": 2.75, "asymmetry": 0.09, "isotope": "2H", "quadrupole_coupling_size_MHz": 0.19, "highest_NQR_line_MHz": 0.147}, "H15": {"Vzz_1e21_V_per_m2": 3.18, "asymmetry": 0.11, "isotope": "2H", "quadrupole_coupling_size_MHz": 0.22, "highest_NQR_line_MHz": 0.171}, "H16": {"Vzz_1e21_V_per_m2": 2.52, "asymmetry": 0.09, "isotope": "2H", "quadrupole_coupling_size_MHz": 0.174, "highest_NQR_line_MHz": 0.135}}}, "structure": {"cell": {"a": 7.463, "b": 7.496, "c": 12.379, "alpha": 95.01, "beta": 97.79, "gamma": 109.79}, "sites": [["Ca", "1a", 0, 0, 0], ["C", "2i", 0.1107, 0.0576, 0.3432], ["C", "2i", 0.3145, 0.7173, 0.4868], ["C", "2i", 0.3415, 0.9183, 0.8531], ["C", "2i", 0.3417, 0.2475, 0.5076], ["C", "2i", 0.4419, 0.0622, 0.7809], ["C", "2i", 0.4591, 0.6722, 0.4356], ["C", "2i", 0.4577, 0.1011, 0.3648], ["O", "2i", 0.0582, 0.786, 0.1189], ["O", "2i", 0.1753, 0.4239, 0.7549], ["O", "2i", 0.2104, 0.9502, 0.8951], ["O", "2i", 0.2065, 0.2729, 0.5454], ["O", "2i", 0.2569, 0.2577, 0.11], ["O", "2i", 0.2602, 0.4864, 0.2852], ["O", "2i", 0.2591, 0.6007, 0.0356], ["O", "2i", 0.3966, 0.7787, 0.8677], ["N", "2i", 0.1322, 0.6507, 0.4372], ["N", "2i", 0.3081, 0.1373, 0.4057], ["N", "2i", 0.3595, 0.8286, 0.5843], ["N", "2i", 0.4132, 0.9843, 0.2701], ["N", "2i", 0.4318, 0.5595, 0.3403], ["H", "2i", 0.0371, 0.2884, 0.8389], ["H", "2i", 0.019, 0.1072, 0.3895], ["H", "2i", 0.0307, 0.6861, 0.4717], ["H", "2i", 0.0593, 0.9019, 0.333], ["H", "2i", 0.0961, 0.5715, 0.3614], ["H", "2i", 0.1061, 0.1073, 0.2633], ["H", "2i", 0.1158, 0.6967, 0.0864], ["H", "2i", 0.2593, 0.552, 0.7898], ["H", "2i", 0.238, 0.3902, 0.6963], ["H", "2i", 0.2582, 0.3439, 0.1766], ["H", "2i", 0.2613, 0.4721, 0.0364], ["H", "2i", 0.2744, 0.9274, 0.2272], ["H", "2i", 0.3045, 0.6514, 0.9699], ["H", "2i", 0.3313, 0.0761, 0.7185], ["H", "2i", 0.3833, 0.2409, 0.1215], ["H", "2i", 0.5136, 0.2004, 0.8334]], "relaxed_in": "r²SCAN+rVV10", "starting_structure": "a measured one from the Crystallography Open Database"}, "ground_state": {"method": "r²SCAN+rVV10", "program": "dft", "energy_above_hull_meV_per_atom": 170, "magnetic_order": "none"}, "notes_on_the_results": {"notes": ["By Löwdin's projections, N2's p orbital along the axis of Vzz holds 1.54 electrons, and the two across it 1.19 each on average; N4's p orbital along the axis of Vzz holds 1.58 electrons, and the two across it 1.24 each on average; N5's p orbital along the axis of Vzz holds 1.56 electrons, and the two across it 0.98 each on average. These counts move charge from anions to cations, so they compare only between sites with like neighbours, and to about 0.03 electron. In our tests such counts followed large changes of a gradient, but not always those of about 10%.", "Where the asymmetry is near 1, Vzz's sign and axis say little.", "The remaining notes are on the crystal's structure and ground state.", "In our tests on crystals of molecules, so narrow a gap in r²SCAN+rVV10 was typically 25 to 40% narrower than HSE06's, which may itself be too narrow."]}, "run_times": {"this_property": ["r²SCAN+rVV10 single point with electric field gradients (73 atoms, 75 k-points): 18 s on 16 vCPUs (AMD EPYC).", "r²SCAN+rVV10 single point (73 atoms, 75 k-points): 74 s on 16 vCPUs (Intel Xeon).", "Together these used 25 vCPU-minutes."]}}